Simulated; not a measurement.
{"formula": "Ag8TeSe6", "space_group": "Pmn2_1", "property": "spin–orbit splittings at the band edges", "method": {"name": "r²SCAN with spin–orbit coupling", "program": "dft", "known_error": "In our tests on 11 semiconductors with no atom heavier than tellurium, r²SCAN's split-off energies were typically 5% under the measured ones (in Carrier and Wei, arXiv:cond-mat/0403409), while its gaps are usually too narrow, and its spin splittings have had only one test against measurement (Sakano et al., arXiv:1205.3005)."}, "notes": ["The bands, and so the gap, were made self-consistent with spin–orbit coupling, with no atom moved.", "The remaining notes are on the crystal's structure and ground state.", "r²SCAN puts Cu's and Ag's filled d levels too high, so such a compound's gap is typically 0.6 to 1.1 eV too narrow, and can close."], "structure": {"cell": {"a": 8.724, "b": 7.661, "c": 10.453}, "sites": [["Ag", "2a", 0, 0.0744, 0], ["Ag", "2a", 0, 0.2148, 0.4241], ["Ag", "4b", 0.2063, 0.0454, 0.215], ["Ag", "4b", 0.2221, 0.6698, 0.0964], ["Ag", "4b", 0.225, 0.5988, 0.8077], ["Te", "2a", 0, 0.7311, 0.4165], ["Se", "2a", 0, 0.3116, 0.1868], ["Se", "2a", 0, 0.4927, 0.5934], ["Se", "2a", 0, 0.7474, 0.9436], ["Se", "2a", 0, 0.9644, 0.5892], ["Se", "4b", 0.2001, 0.2374, 0.8386]], "relaxed_in": "r²SCAN", "starting_structure": "a calculated one from the Alexandria database"}, "values": {"r²SCAN_gap_without_the_coupling_eV": 0.07, "r²SCAN_gap_with_the_coupling_eV": 0.0}, "ground_state": {"method": "r²SCAN", "program": "dft", "energy_above_hull_meV_per_atom": 47, "magnetic_order": "none"}, "notes_on_the_results": {"notes": ["With the coupling any gap is under 0.05 eV in this functional, so there are no band edges to tell of.", "HSE06 with the coupling keeps a gap, of 0.26 eV."]}, "run_times": {"this_property": ["r²SCAN+SOC single point with band energies (30 atoms, 54 k-points, with a search for the band edges over many further k-points): 14 min on 16 vCPUs (Intel Xeon)."]}}